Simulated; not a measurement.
{"material": "amorphous B₅₉P₂₃Al₁₈ oxide", "nominal_atomic_percent": {"Al": 6.59, "B": 21.61, "O": 63.37, "P": 8.42}, "how_its_cells_were_made": "The learned potential PET-MAD-S 1.6 cooled 6 melts of about 98 atoms (starting temperature 3400 to 4100 K) at 93 to 110 K/ps, with its pressure corrected to DFT's, to 45% of their starting temperature, and then to 300 K in a few ps. VASP, in r²SCAN+rVV10 without spin, then relaxed each glass's atoms and volume at 0 K. Springs kept the hot anions from pairing. So fast a quench leaves more disorder than a real glass has, and the composition may really crystallise or unmix.", "cell": "Number 4 of 6. One cell's values scatter about the glass's.", "atoms_in_the_cell": {"Al": 7, "B": 21, "O": 62, "P": 8}, "structure": {"method": "A learned potential's quench, last relaxed in r²SCAN+rVV10 by our DFT code.", "cubic_cell_side_angstrom": 10.651, "positions_angstrom": {"Al": [[9.56, 9.05, 4.11], [6.08, 0.0, 4.74], [10.57, 5.24, 8.32], [6.55, 3.62, 7.36], [9.57, 4.49, 2.14], [1.94, 5.59, 4.57], [0.89, 9.91, 5.82]], "B": [[3.97, 6.7, 2.95], [2.44, 6.42, 0.05], [2.14, 3.09, 3.79], [3.8, 9.0, 2.0], [1.94, 1.8, 5.97], [9.75, 7.38, 9.96], [5.27, 8.53, 6.72], [1.53, 8.84, 3.0], [0.71, 6.7, 1.81], [4.25, 0.58, 0.9], [8.79, 0.82, 5.47], [2.97, 8.98, 7.23], [5.74, 4.76, 3.4], [8.26, 9.14, 0.32], [7.34, 9.53, 2.39], [1.87, 0.72, 0.16], [6.23, 6.71, 7.9], [7.09, 3.98, 0.49], [6.29, 5.7, 9.49], [7.95, 4.49, 4.44], [2.77, 5.25, 8.72]], "O": [[1.63, 5.63, 8.17], [9.48, 2.03, 5.77], [0.7, 6.41, 5.43], [1.29, 0.81, 6.54], [2.88, 2.56, 6.76], [0.92, 8.04, 2.06], [6.13, 7.4, 6.8], [1.45, 4.21, 3.63], [3.75, 4.5, 8.04], [4.32, 7.71, 2.09], [6.27, 4.92, 10.54], [10.3, 4.0, 6.94], [4.75, 5.55, 2.96], [4.97, 0.91, 10.24], [1.66, 6.01, 1.05], [10.27, 6.07, 2.21], [7.25, 0.79, 9.38], [2.74, 9.41, 2.81], [9.63, 6.4, 7.22], [4.17, 8.42, 7.55], [7.12, 9.36, 1.02], [0.9, 1.57, 10.34], [1.8, 2.1, 4.65], [6.37, 9.85, 3.25], [9.5, 0.44, 8.23], [4.32, 9.85, 1.1], [5.54, 9.56, 5.95], [3.12, 4.81, 5.63], [2.85, 6.76, 3.69], [8.66, 9.36, 2.73], [2.55, 9.26, 6.03], [0.72, 9.27, 4.04], [2.12, 9.29, 8.37], [7.9, 4.07, 5.82], [3.19, 5.54, 9.99], [7.47, 0.87, 5.35], [0.15, 8.3, 9.59], [3.32, 2.88, 3.04], [2.5, 7.76, 10.29], [9.87, 6.1, 9.72], [8.11, 4.32, 1.21], [8.16, 2.93, 7.79], [1.58, 10.02, 10.65], [5.75, 2.65, 8.64], [4.87, 1.33, 4.39], [0.16, 3.74, 9.43], [6.84, 5.2, 4.05], [9.63, 10.42, 5.25], [9.02, 4.14, 3.76], [6.69, 2.63, 0.32], [9.18, 2.03, 10.27], [6.0, 7.01, 9.24], [4.98, 1.38, 1.91], [2.94, 1.18, 0.75], [9.2, 7.57, 4.99], [9.05, 10.25, 10.58], [10.57, 3.26, 1.28], [5.17, 3.59, 6.27], [0.11, 8.53, 6.66], [6.6, 5.3, 8.09], [5.72, 3.36, 3.16], [8.65, 7.9, 10.57]], "P": [[9.07, 3.23, 6.6], [8.83, 0.68, 9.5], [10.58, 2.75, 10.51], [6.11, 1.79, 9.82], [3.7, 3.86, 6.63], [10.24, 7.22, 6.09], [4.69, 2.18, 3.15], [1.57, 8.82, 9.7]]}}, "density": {"method": "The volume that VASP's r²SCAN+rVV10 gave after the learned potential's quench.", "known_error": "It was 4% from the measured density (root mean square) in 45 oxide glasses and dense films.", "g_per_cm3": 2.28}, "thermal_conductivity": {"method": "Calculated by the harmonic theory of Allen and Feldman, in r²SCAN+rVV10 without spin, by our plane-wave PAW DFT code. That relaxed the cell's atoms again at its volume, to 0.003 eV/Å, and found its force constants by perturbation theory, at 500 eV and Γ. They were interpolated to 4×4×4 wavevectors, with the long-ranged forces of the Born charges. A mode's diffusivity sums its couplings to the others by the heat flux, and we gave that sum's delta function a Gaussian's standard deviation of 1.8 meV, which is four spacings of the lower half of the modes. The modes have Bose–Einstein statistics, and the structure is frozen at every temperature. Anharmonicity, the long free paths of sound waves, any electrons' heat and a film's interfaces are left out.", "known_error": "It usually reads low, and it failed its check on films. For about 55 bulk oxide glasses at room temperature, it gave a median 0.8 of the measured value, and 0.65 to 1.1 for eight in ten. About a quarter of those were measured as diffusivities, which we multiplied by our own heat capacities. For 19 oxide and nitride films the median was 0.8 too, but that range was 0.5 to 1.6, and it predicted the changes between one laboratory's films no better than assuming none. In–Zn and In–Ga–Zn oxides read 0.45 to 0.75, and no oxide of Hf or Zr could be checked. Other temperatures are nearly unchecked, and the cold values can be much lower still, as Si₃N₄'s was at 100 K.", "at_300_k_w_per_m_k": 0.692, "along_x_y_and_z_at_300_k_w_per_m_k": [0.61, 0.87, 0.596], "by_temperature_w_per_m_k": {"100 K": 0.346, "150 K": 0.469, "200 K": 0.562, "250 K": 0.634, "300 K": 0.692, "400 K": 0.779, "500 K": 0.839, "600 K": 0.882}}, "dielectric_response": {"method": "Perturbation theory in r²SCAN+rVV10 by our DFT code, on a shifted 2×2×2 mesh, with the ions' part from the harmonic modes at Γ. One soft mode can dominate that part in a cell.", "known_error": "These weren't themselves checked against measurements. In 356 oxide cells both constants were a median 2% above those of a method in VASP, whose static constant erred by about 25% against measured oxides. That one was 1.6 to 1.8 times too high for five of nine films with much La or Zr, and only 0.4 to 0.6 of the four highest measured constants, those of Nb₂O₅, SrTa₂O₆, LaLuO₃ and a bismuth borate.", "electronic_dielectric_constant": 2.31, "static_dielectric_constant": 4.35, "mean_born_charges_e": {"Al": 2.9, "B": 2.29, "O": -1.57, "P": 3.58}}, "run_times": ["r²SCAN+rVV10 relaxation, perturbation theory with a field and Allen–Feldman sums in our DFT code (98 atoms): 374 s on 16 vCPUs (AMD EPYC)."]}